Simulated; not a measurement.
{"formula": "NbFe4Cu", "space_group": "F-43m", "property": "Bader charges", "method": {"name": "r²SCAN, with Bader's analysis of the density", "program": "our DFT code", "known_error": "In our tests on over 100 crystals, our DFT code's and VASP's mean charges of an element differed by 0.01 e in the median, and by about 0.3 e at most, in perchlorates, where our DFT code's match a calculation with all the electrons."}, "notes": ["A Bader charge is not an oxidation state: in a salt it's usually smaller, and in an alloy it also counts how the atoms share the space.", "Our own script averages the atoms' charges, and gives any maximum of the density on a bond between two like atoms of a non-metal or metalloid to those atoms.", "Electrons between the atoms, as in an electride, count as an atom's unless the density has a maximum there.", "The remaining notes are on the crystal's structure and ground state.", "r²SCAN puts the magnetic metals Cr, Fe and Co too low in energy beside many of their compounds, so one that has been made can seem unstable, most of all where that element is among its competing phases.", "r²SCAN can give a metal moments that are too large, or that the real one lacks, and can choose the wrong order."], "values": {"mean_charges_e": {"Nb": 1.07, "Fe": -0.22, "Cu": -0.19}, "mean_basin_volumes_Å3": {"Nb": 14.2, "Fe": 12.2, "Cu": 13.2}}, "structure": {"cell": {"a": 6.726}, "sites": [["Nb", "4a", 0, 0, 0], ["Fe", "16e", 0.6249, 0.6249, 0.6249], ["Cu", "4c", 0.25, 0.25, 0.25]], "relaxed_in": "r²SCAN", "starting_structure": "a calculated one from the Alexandria database"}, "ground_state": {"method": "r²SCAN", "program": "our DFT code", "energy_above_hull_meV_per_atom": 108, "magnetic_order": "ferrimagnetic"}, "run_times": {"this_property": ["Our DFT code, r²SCAN single point with Bader charges (6 atoms, 11×11×11 k-mesh, spin-polarised): 61 s on 4 vCPUs (AMD EPYC)."]}}